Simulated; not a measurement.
{"formula": "SnO2", "space_group": "I4_1/amd", "property": "band gap", "method": {"name": "HSE06, without phonons or spin–orbit coupling, but for the values that name the coupling", "program": "dft", "known_error": "In our tests on 31 oxides and halides of Zn, Cd, Ga, In, Ge, Sn or Sb, HSE06's gap was nearly always narrower than the measured one, by 0.55 eV on average."}, "notes": ["The change that spin–orbit coupling makes to the gap is from HSE06 made self-consistent with it.", "Coordinates of k are in the reciprocal axes of the conventional cell."], "values": {"band_gap_eV": 3.39, "gap_type": "indirect", "valence_top_at": "zone-boundary point k = (0.5, 0.5, 0.5)", "conduction_bottom_at": "Γ", "least_direct_gap_eV": 3.87, "least_direct_gap_at": "Γ", "band_gap_with_spin_orbit_eV": 3.39, "least_direct_gap_with_spin_orbit_eV": 3.87}, "measured": ["Measured on SnO2 (P42/mnm): band gap 3.47 eV (298 K).", "Measured on SnO2 (P42/mnm): band gap 3.5 eV (n-type electrode).", "Measured on SnO2 (P42/mnm): band gap 3.6 eV (n-type).", "Measured on SnO2 (P42/mnm): band gap 3.6 eV (bulk).", "Measured on SnO2 (tetragonal, P42/mnm): band gap 3.6 eV."], "structure": {"origin_choice": 2, "cell": {"a": 3.999, "c": 10.202}, "sites": [["Sn", "4a", 0, 0.75, 0.125], ["O", "8e", 0, 0.25, 0.0787]], "relaxed_in": "r²SCAN", "starting_structure": "a calculated one from the Alexandria database"}, "ground_state": {"method": "r²SCAN", "program": "dft", "energy_above_hull_meV_per_atom": 86, "band_gap_eV": 2.33, "band_gap_with_spin_orbit_eV": 2.33, "magnetic_order": "none"}, "notes_on_the_results": {"notes": ["The remaining notes are on the crystal's structure and ground state.", "The crystal lies 86 meV per atom above another structure of this formula, one from the Materials Project in space group P4_2/mnm."]}, "run_times": {"this_property": ["HSE06 single point with band energies, 2 runs (6 atoms): 6 s (75 k-points, bands at 1 k-point) and 9 s (147 k-points, bands at 4 k-points) on 16 vCPUs (AMD EPYC).", "HSE06+SOC single point with band energies (6 atoms, 75 k-points, bands at 1 k-point): 16 s on 16 vCPUs (AMD EPYC).", "Together these used 8.3 vCPU-minutes."]}}